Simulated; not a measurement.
{"formula": "Ca2YRh", "space_group": "Amm2", "property": "electric field gradients and quadrupole couplings", "method": {"name": "r²SCAN+rVV10", "program": "dft", "known_error": "In our tests on 74 crystals, 83 quadrupole couplings of various elements lay typically 10% from the measured ones, and within 25% four times in five, though small ones can be far off."}, "notes": ["The gradients are for atoms at rest. Vzz is the tensor's principal value of largest size. A coupling is the size of eQVzz/h, for the isotope's tabulated quadrupole moment Q (Stone, IAEA, INDC(NDS)-0833, 2021). A site's number counts its element's sites in the structure's order."], "caution": "Some of these results are doubtful; see the notes after them.", "values": {"sites": {"Ca1": {"Vzz_1e21_V_per_m2": -2.01, "asymmetry": 0.81, "Vzz_axis": "along c", "isotope": "43Ca", "quadrupole_coupling_size_MHz": 1.98, "highest_NQR_line_MHz": 0.395}, "Ca2": {"Vzz_1e21_V_per_m2": -1.43, "asymmetry": 0.84, "Vzz_axis": "along c (towards a neighbouring Rh)", "isotope": "43Ca", "quadrupole_coupling_size_MHz": 1.41, "highest_NQR_line_MHz": 0.279}, "Y": {"Vzz_1e21_V_per_m2": 8.53, "asymmetry": 0.38}, "Rh": {"Vzz_1e21_V_per_m2": -5.46, "asymmetry": 0.46}}}, "structure": {"cell": {"a": 3.707, "b": 4.061, "c": 16.532}, "sites": [["Ca", "2a", 0, 0, 0], ["Ca", "2b", 0.5, 0, 0.3244], ["Y", "2a", 0, 0, 0.6752], ["Rh", "2b", 0.5, 0, 0.145]], "relaxed_in": "r²SCAN+rVV10", "starting_structure": "a calculated one from the Alexandria database"}, "ground_state": {"method": "r²SCAN+rVV10", "program": "dft", "energy_above_hull_meV_per_atom": 122, "magnetic_order": "none"}, "notes_on_the_results": {"notes": ["At Y and Rh, a coarser mesh of k-points may change the gradient by up to a quarter, or by 0.04 × 10²¹ V/m² where it is small.", "Where the asymmetry is near 1, Vzz's sign and axis say little."]}, "run_times": {"this_property": ["r²SCAN+rVV10 single point with electric field gradients, 2 runs (4 atoms): 35 s (3,234 k-points) and 46 s (8,400 k-points) on 16 vCPUs (Intel Xeon)."]}}